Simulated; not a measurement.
{"formula": "Sr2MnO4", "space_group": "P2_1/c", "property": "orbital make-up of the electronic states", "method": {"name": "r²SCAN+U (U = 1.7 eV on Mn), with Löwdin's projections of the states", "program": "our DFT code", "known_error": "In our tests on eleven compounds of Cr to Ni, VASP's U, which acts on other orbitals than our DFT code's, gave the d states 1 to 9 points more of the valence edge, in one made the lowest empty state another band's, and moved the d states' centre up by up to 0.4 eV and the anion's p down by up to 0.6 in the five where those were compared, while another choice of orbitals often changes a share by 10 to 60% of itself."}, "notes": ["Our DFT code projects the states on free atoms' orbitals, made orthogonal by Löwdin's method, and our own script averages over energy, so counts and shares are approximate.", "A shell's centre is the mean energy of the middle 80% of its filled states, over all its element's atoms, and its marks are the means around their 10% and 90% points. Its count includes its share of the bonds, so a formally empty shell has one too.", "What a shell has below the lowest energy that is counted, as in the 2s bands of N, O and F, is left out, so its count can be short.", "Energies are from the valence-band top, and states are counted down to −12 eV. A shell may have gaps between its marks, so its centre is a mean and needn't be a level. Weight in a distant band can pull a mark far out, and the centre too.", "The U lowers the filled states of the shell that it acts on and raises the empty ones, so these figures depend on its size.", "The shares of the highest filled and the lowest empty state are means over any states that are degenerate with them. Those within 0.3 eV can differ, since a flatter band nearby can outweigh that state.", "The rest of the states lies in shells that aren't named, such as most elements' outer s, or in no orbital, as between the atoms. Most metals' empty p shells aren't projected on, so their neighbours' counts and shares take in part of that weight.", "The empty d shell of Sr is projected on for the shares, and not for the counts.", "The d shell of Sr is wide enough to take in part of the neighbours' states, so its weight in the filled states can be too high.", "The remaining notes are on the crystal's structure and ground state.", "In our tests on oxides, the gap in r²SCAN with a U missed measured ones by 0.5 eV on average, and was about as often too wide as too narrow.", "r²SCAN+U can choose the wrong magnetic order, or give one to a crystal that really has none."], "caution": "The crystal's structure or ground state is in some doubt; see the notes after the results.", "structure": {"cell": {"a": 5.735, "b": 7.336, "c": 10.97, "beta": 116}, "sites": [["Sr", "4e", 0.0174, 0.0116, 0.3027], ["Sr", "4e", 0.298, 0.6469, 0.5729], ["Mn", "4e", 0.3487, 0.2153, 0.5813], ["O", "4e", 0.1392, 0.1702, 0.1336], ["O", "4e", 0.2539, 0.1565, 0.9247], ["O", "4e", 0.2941, 0.521, 0.0741], ["O", "4e", 0.3186, 0.7675, 0.3051]], "relaxed_in": "r²SCAN+U (U = 1.7 eV on Mn)", "starting_structure": "a guess, made by putting other elements into a known structure and scaling its cell"}, "values": {"filled_shells": {"Mn 3d": {"electrons_per_atom": 4.9, "centre_eV": -4.22, "lower_mark_eV": -5.8, "upper_mark_eV": -0.7}, "O 2p": {"electrons_per_atom": 5.1, "centre_eV": -3.23, "lower_mark_eV": -4.9, "upper_mark_eV": -1.5}}, "shares_within_0.3_eV_of_the_valence_band_top_percent": {"O 2p": 55, "Mn 3d": 38, "Sr 4d": 4, "the rest": 4}, "shares_within_0.3_eV_of_the_conduction_band_bottom_percent": {"Mn 3d": 50, "O 2p": 40, "Sr 4d": 5, "the rest": 5}, "shares_of_the_highest_filled_state_percent": {"O 2p": 58, "Mn 3d": 36, "Sr 4d": 3, "the rest": 3}, "shares_of_the_lowest_empty_state_percent": {"Mn 3d": 51, "O 2p": 35, "Sr 4d": 7, "the rest": 7}}, "ground_state": {"method": "r²SCAN+U", "program": "our DFT code", "energy_above_hull_meV_per_atom": 163, "magnetic_order": "antiferromagnetic"}, "notes_on_the_results": {"notes": ["The remaining notes are on the crystal's structure and ground state.", "The crystal's relaxation moved far from the starting structure.", "The crystal lies 163 meV per atom above another structure of this formula, a measured one (COD 1008125) in space group I4/mmm.", "The electrons with a U may settle in several states, and this is the lowest that a search found in this cell."]}, "run_times": {"this_property": ["Our DFT code, r²SCAN+U single point with density of states, 2 runs (28 atoms, 60 k-points, 480-point k-mesh for the density of states, spin-polarised): 8.8 to 9.1 min each on 16 vCPUs (AMD EPYC).", "Of these, the runs added for the analysis of the shells (methods run: r²SCAN+U) used 2.4 vCPU-hours.", "Of these, the runs added for the analysis of the band edges (methods run: r²SCAN+U) used 2.4 vCPU-hours.", "A calculation may also rest on runs that weren't added for it."]}}